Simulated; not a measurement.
{"formula": "CsMnF3", "space_group": "Pm-3m", "property": "band gap and magnetic moments under pressure", "method": {"name": "r²SCAN+U (U = 1.7 eV on Mn), from cells of slightly less and more volume with the shape and atoms relaxed, at 0 K", "program": "dft", "known_error": "In our tests of r²SCAN on nine mostly stiff crystals without moments, the gap's dE/d ln V was on average 1.0 eV from the measured one and its dE/dP 7 meV per GPa, though a soft crystal's error per GPa can be many times that, and those tests say nothing of a magnet's slopes."}, "notes": ["The remaining notes are on the crystal's structure and ground state.", "In our tests on five chlorides and bromides, the gap in r²SCAN with a U was up to 1.5 eV too narrow. We have tested no fluoride, whose gap may be several eV too narrow.", "r²SCAN+U can choose the wrong magnetic order, or give one to a crystal that really has none."], "structure": {"cell": {"a": 4.333}, "sites": [["Cs", "1a", 0, 0, 0], ["Mn", "1b", 0.5, 0.5, 0.5], ["F", "3c", 0, 0.5, 0.5]], "relaxed_in": "r²SCAN+U (U = 1.7 eV on Mn)", "starting_structure": "a calculated one from the Materials Cloud three-dimensional crystals database, as copied in the data set Massive Atomic Diversity"}, "values": {"gap_slope_with_pressure_meV_per_GPa": 22.0, "gap_slope_with_log_volume_eV": -1.5, "least_direct_gap_slope_with_log_volume_eV": -1.76, "log_moment_slope_with_log_volume": 0.07, "hydrostatic_bulk_modulus_GPa": 68.1}, "ground_state": {"method": "r²SCAN+U", "program": "dft", "energy_above_hull_meV_per_atom": 0, "band_gap_eV": 5.06, "magnetic_order": "antiferromagnetic"}, "notes_on_the_results": {"notes": ["With 2% less and more volume (steps of 0.02 in ln V), and the shape and atoms relaxed, in the same magnetic order, the pressure changes by +1.43 and −1.30 GPa, which is a bulk modulus of 68.1 GPa.", "The r²SCAN+U gap changes by +31 meV when squeezed and by −29 meV when stretched, so dE/d ln V is −1.50 eV and dE/dP is 22.0 meV per GPa.", "The least direct gap changes by +36 meV when squeezed and by −34 meV when stretched, so its dE/d ln V is −1.76 eV and its dE/dP is 25.8 meV per GPa.", "The integral of the spin density's size, which is 0.97 μB per atom, changes by −0.14% when squeezed and by +0.13% when stretched, so d ln m/d ln V is 0.07."]}, "run_times": {"this_property": ["r²SCAN+U relaxation in a fixed cell, 3 runs (10 atoms, 6×6×6 k-mesh, spin-polarised, 1 step): 5 to 6 s each on 16 vCPUs (AMD EPYC), summing to 17 s.", "r²SCAN+U single point with band energies, 3 runs (10 atoms, 6×6×6 k-mesh, bands at 22 k-points, spin-polarised): 11 s each on 4 vCPUs (AMD EPYC), summing to 33 s.", "Together these used 6.7 vCPU-minutes."]}}